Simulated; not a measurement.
{"formula": "NiIr3Sb12", "space_group": "R-3", "property": "Mössbauer parameters", "of": {"nucleus": "193Ir"}, "method": {"name": "r²SCAN+rVV10", "program": "dft", "known_error": "These runs use's own PAW data, which differ from the ground state's."}, "notes": ["Spin–orbit coupling is left out, which can move the gradients at and beside Ir and Sb. In our tests it moved some heavy elements' by next to nothing, and Bi's in Bi₂Se₃ by over half."], "values": {"sites": {"Ir": {"isomer_shift_mm_per_s": -0.35, "quadrupole_splitting_mm_per_s": -0.58, "Vzz_1e21_V_per_m2": -3.73, "asymmetry": 0.12, "Vzz_axis": "at 45° to its shortest bond (to Sb)"}}}, "structure": {"cell": {"a": 13.106, "c": 8.03}, "sites": [["Ni", "3a", 0, 0, 0], ["Ir", "9e", 0.5, 0, 0], ["Sb", "18f", 0.0098, 0.1725, 0.8325], ["Sb", "18f", 0.0561, 0.6042, 0.2916]], "relaxed_in": "r²SCAN+rVV10", "starting_structure": "a calculated one, made by putting other elements into a structure from the Materials Project or the Crystallography Open Database and relaxing it with the learned potential PET-OMat"}, "ground_state": {"method": "r²SCAN+rVV10", "program": "dft", "energy_above_hull_meV_per_atom": 27, "magnetic_order": "none"}, "notes_on_the_results": {"notes": ["The parameters are for atoms at rest. Velocities are for the γ ray of 73 keV. The splitting has the sign of eQVzz, for the ground level's tabulated quadrupole moment Q of +751 mb (Stone, IAEA, INDC(NDS)-0833, 2021).", "By Löwdin's projections in the DFT code, Ir's d orbitals hold 8.17 electrons, and dxy + dx²−y² − (dxz + dyz)/2 − dz² is −0.06, with z along the axis of Vzz. These counts move charge from anions to cations, so they compare only between sites with like neighbours, and to about 0.03 electron. A positive imbalance makes Vzz more positive, but uneven p orbitals, which aren't counted, often outweigh it.", "The isomer shift is against Ir metal, from the density at the nucleus by a straight line that is fitted to the measured shifts of 7 sites. So few sites make the known error itself unsure, and five of them are complex ions, which we calculated in salts of our own choice."]}, "run_times": {"this_property": ["r²SCAN+rVV10 single point with electric field gradients (16 atoms, 8×8×8 k-mesh): 25 s on 16 vCPUs (Intel Xeon).", "r²SCAN+rVV10 single point with electric field gradients on a coarser k-mesh as a check (16 atoms, 6×6×6 k-mesh): 45 s on 4 vCPUs (Intel Xeon).", "r²SCAN+rVV10 single point (16 atoms, 6×6×6 k-mesh): 42 s on 16 vCPUs (Intel Xeon).", "Together these used 21 vCPU-minutes."]}}